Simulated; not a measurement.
{"formula": "CaZrBi", "space_group": "P4/nmm", "property": "orbital make-up of the electronic states", "method": {"name": "r²SCAN+rVV10, with Löwdin's projections of the states", "program": "our DFT code", "known_error": "In our tests on 61 crystals, our DFT code and VASP agreed within 0.05 eV on a centre and 1 point on a share nine times in ten, but another choice of orbitals often changes a share by 10 to 60% of itself, and typically moves a centre by 0.1 eV, or by 0.3 for an early metal's d and 0.7 for a metal's p."}, "notes": ["Our DFT code projects the states on free atoms' orbitals, made orthogonal by Löwdin's method, and our own script averages over energy, so counts and shares are approximate.", "A shell's centre is the mean energy of the middle 80% of its filled states, over all its element's atoms, and its marks are the means around their 10% and 90% points. Its count includes its share of the bonds, so a formally empty shell has one too.", "Energies are from the Fermi level, and states are counted down to −17 eV. A shell may have gaps between its marks, so its centre is a mean and needn't be a level. Weight in a distant band can pull a mark far out, and the centre too.", "Densities of states are of both spins, and are converged to about 5%, except beside narrow peaks and in dips. Those at the Fermi level are averaged over about 0.1 eV, so beside a steep edge they take in its tail.", "The rest of the states lies in shells that aren't named, such as most elements' outer s, or in no orbital, as between the atoms. Most metals' empty p shells aren't projected on, so their neighbours' counts and shares take in part of that weight.", "The empty d shell of Ca is projected on for the shares, and not for the counts.", "The d shell of Ca is wide enough to take in part of the neighbours' states, so its weight at the Fermi level can be too high.", "These states are calculated without spin–orbit coupling, which would split Bi 6p."], "structure": {"origin_choice": 2, "cell": {"a": 4.428, "c": 8.427}, "sites": [["Ca", "2c", 0.25, 0.25, 0.3409], ["Zr", "2a", 0.75, 0.25, 0], ["Bi", "2c", 0.25, 0.25, 0.7366]], "relaxed_in": "r²SCAN+rVV10", "starting_structure": "a calculated one from the Open Quantum Materials Database"}, "values": {"filled_shells": {"Zr 4d": {"electrons_per_atom": 3.2, "centre_eV": -1.2, "lower_mark_eV": -3.7, "upper_mark_eV": -0.3}, "Bi 6s": {"electrons_per_atom": 1.7, "centre_eV": -11.28, "lower_mark_eV": -11.6, "upper_mark_eV": -10.2}, "Bi 6p": {"electrons_per_atom": 4.4, "centre_eV": -2.86, "lower_mark_eV": -4.1, "upper_mark_eV": -1.4}}, "states_at_the_fermi_level_per_eV_per_atom": 0.27, "mean_states_per_eV_per_atom_in_ranges_from_the_fermi_level": {"−1.5 to 0 eV": 0.7, "−0.3 to 0 eV": 0.42, "0 to 0.3 eV": 0.23, "0 to 1.5 eV": 0.62}, "shares_at_the_fermi_level_percent": {"Zr 4d": 82, "Ca 3d": 7, "Bi 6p": 3, "the rest": 7}, "states_at_the_fermi_level_per_eV_per_atom_of_its_element": {"Ca 3d": 0.057, "Zr 4d": 0.67, "Bi 6s": 0.002, "Bi 6p": 0.026}}, "ground_state": {"method": "r²SCAN+rVV10", "program": "our DFT code", "energy_above_hull_meV_per_atom": 10, "magnetic_order": "none"}, "notes_on_the_results": {"notes": ["Within 1.5 eV of the Fermi level the density of states, per eV and atom and averaged over about 0.1 eV, is highest (1.83) at −0.65 eV. It stays above half of that from −0.88 to −0.43 eV. Within 1.5 eV of the Fermi level it is lowest (0.15) at −1.30 eV."]}, "run_times": {"this_property": ["Our DFT code, r²SCAN+rVV10 single point with density of states, 4 runs (6 atoms, 1,800-point k-mesh for the density of states, spin-polarised): from 28 s (320 k-points) to 44 s (1,008 k-points) on 16 vCPUs (AMD EPYC), summing to 2.4 min.", "Of these, the runs added for the analysis of the shells (methods run: r²SCAN+rVV10) used 19 vCPU-minutes.", "Of these, the runs added for the analysis of the Fermi level (methods run: r²SCAN+rVV10) used 19 vCPU-minutes.", "A calculation may also rest on runs that weren't added for it."]}}